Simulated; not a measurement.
{"material": "amorphous SiO₂/largely crystalline HfO₂ with an oxide layer of 75% Gd and 25% Sr", "family": "dipole layers between amorphous silica and largely crystalline hafnia", "design": {"dopant": "Sr", "codopant": "Gd", "share": 75}, "added_cations_1e14_per_cm2": {"Gd": 5.44, "Sr": 1.81}, "method": "Learned potentials made this structure. NEP89 quenched the two films, and PET-MAD relaxed them, and then, with every mass set to 25 u, melted the middle of the stack at 5000 K, held it at 3200 K for 4.5 ps, cooled it to 1400 K in 9 ps and then to 100 K, and relaxed it. r²SCAN in VASP at 420 eV (PAW, Γ point, dipole correction) then relaxed it for up to 12 steps, towards 0.12 eV/Å. Atoms tagged 0 stayed where the potentials put them, and those tagged 2 moved as one body. A threshold shift is the vacuum step of a blank, which is the same stack with a layer of HfO₂, less this stack's. The learned potential is poor for open 4f shells, so it melted Y in place of Gd, and only the DFT relaxation tells the two apart. There Gd is trivalent, with its 4f electrons held in the core, so their levels are left out of the gap. Our DFT code has no PAW file of Eu, Gd or Yb with 4f in the core, so VASP calculated these cells. The undoped ones are our DFT code's.", "check_against_measurements": "This method missed its check: for six elements, differences between mean shifts were 0.32 V off, where 0.25 was allowed and predicting no change gives 0.44. That supports a large change's direction, and not its size. The other quantities are unchecked. Measured with Gd alone, in other stacks: about −0.35 V from a cap of unknown dose, though +0.11 V without the gate's silicon overlayer (Caraveo-Frescas et al., Applied Physics Letters, 2012). Measured with Sr alone, in other stacks: the most negative of five caps of unknown dose (Kirsch et al., Applied Physics Letters, 2008), whose shifts were 0.25 to 0.6 V in size (Sivasubramani et al., VLSI Symposium 2007).", "limits": "There is no silicon channel, gate metal or fixed charge, and the layer was put at the interface by hand. The potentials have no explicit long-range electrostatics. PET-MAD's energies favour large dipoles more than r²SCAN's do, so it probably exaggerates differences between layers. The slab's free faces can set its gap. The melt's height is fixed by an assumed volume for each oxide, which the added thickness mostly repeats.", "note": "This is one small glass. Its step scatters from glass to glass by 0.6 to 1.2 V, depending on the layer, so only the mean of many is a prediction. A state's shares are of its weight inside VASP's PAW spheres, and another division would give other shares.", "zero_of_the_shifts": "The blank only adds HfO₂ to HfO₂, which should shift nothing, yet its vacuum step lies 0.26 ± 0.05 V from that of the stack with no layer, for an unknown cause. So the zero of these shifts is unsure by about that much, and those from the blank were mostly more negative than the measured ones.", "threshold_shift_of_all_cells_V": {"mean": -0.618, "standard_error": 0.074, "cells": 128, "mean_from_the_stack_with_no_layer": -0.353}, "r2SCAN": {"vacuum_step_hafnia_less_silica_eV": -1.234, "slab_gap_eV": 4.236, "highest_filled_state_shares": {"Si": 0.0, "O": 0.9, "Hf": 0.06, "Gd": 0.04, "Sr": 0.0}, "lowest_empty_state_shares": {"Si": 0.01, "O": 0.19, "Hf": 0.72, "Gd": 0.08, "Sr": 0.01}, "threshold_shift_V": -0.858, "largest_force_left_eV_per_angstrom": 0.151, "dopants": {"Gd": {"effective_coordination_number": 5.29, "oxygen_bond_angstrom": 2.269, "share_of_its_oxygens_on_Si": 0.43, "share_of_its_oxygens_on_Hf": 0.61}, "Sr": {"effective_coordination_number": 5.95, "oxygen_bond_angstrom": 2.598, "share_of_its_oxygens_on_Si": 0.75, "share_of_its_oxygens_on_Hf": 0.33}}, "Si_O_Si_bridges": 41, "oxygens_on_one_Si": 14, "O_O_bonds": 0}, "structure_from_the_learned_potentials": {"cell_angstrom": [10.5, 10.5, 29.0], "elements": "Si O Si Si Si O O O O Si O O Si O O O O O Si O O Si O O Si Si O Si O Si O O O O Si O O Si O Si O O O Si Si O Si Si Si O Si O O O Si O O O O O O O O Si O O O O O Si O O O Hf Hf Hf Hf Hf Hf O Hf O Hf O O O O O Hf Hf O O O O Hf O O O Hf O O O O O Hf O O O O Hf Hf Hf Hf O O O O O O O O Hf O Hf O O O Hf O O O O Hf O O O O Hf O Hf O O Hf O Gd O Gd Gd O O O O O O Gd Sr O Gd Gd O O Sr O", "tags": "1111011000111011111000110010011000100100011110010011110001100100001101111212212111112121222112222111121212112122121122111121122111221122222212221111111111111111111", "positions_angstrom": [[9.011, 1.398, 13.079], [10.306, 0.689, 12.435], [9.577, 7.673, 11.8], [2.171, 7.073, 9.328], [8.864, 7.868, 6.255], [8.207, 7.522, 12.66], [1.366, 5.74, 9.832], [5.533, 2.681, 6.592], [7.373, 4.471, 5.953], [2.384, 2.802, 8.808], [3.669, 0.909, 17.861], [9.498, 4.282, 10.214], [5.768, 4.323, 11.436], [10.433, 10.126, 8.483], [4.058, 9.869, 10.325], [8.58, 1.363, 9.616], [9.287, 8.021, 10.233], [3.358, 1.769, 9.609], [7.962, 7.572, 9.325], [9.747, 3.645, 5.304], [7.304, 3.575, 8.397], [9.928, 2.061, 5.684], [10.234, 6.215, 11.995], [2.104, 8.102, 10.576], [4.35, 5.27, 8.712], [6.373, 3.944, 7.103], [3.886, 7.972, 12.319], [0.784, 9.171, 7.471], [3.167, 4.187, 8.593], [0.641, 3.568, 13.468], [1.118, 4.101, 11.987], [6.188, 0.344, 5.574], [8.029, 0.079, 7.419], [1.421, 7.861, 8.157], [0.611, 4.434, 10.462], [2.064, 2.247, 7.345], [4.922, 0.519, 7.926], [7.338, 1.812, 10.592], [10.311, 8.581, 6.334], [8.949, 4.845, 6.085], [3.718, 6.763, 8.792], [1.783, 2.719, 14.156], [0.143, 8.628, 12.61], [8.501, 4.606, 8.958], [4.559, 0.685, 9.501], [1.906, 10.106, 6.788], [2.13, 1.106, 6.211], [0.797, 10.066, 13.043], [5.07, 1.144, 6.426], [5.334, 5.141, 7.444], [3.141, 9.061, 11.399], [6.459, 5.508, 12.32], [5.933, 1.172, 10.188], [7.774, 5.95, 9.455], [7.746, 10.481, 5.813], [3.649, 1.097, 5.628], [9.071, 6.394, 5.58], [5.107, 5.022, 10.123], [7.057, 3.398, 10.939], [9.815, 1.931, 7.313], [0.899, 1.515, 5.213], [2.264, 10.081, 12.334], [9.45, 4.824, 7.642], [9.256, 0.728, 8.252], [8.181, 7.773, 7.74], [7.981, 8.925, 5.374], [4.717, 3.544, 12.333], [8.366, 0.698, 14.406], [8.751, 1.072, 5.096], [3.6, 6.352, 16.164], [6.681, 8.262, 9.939], [1.077, 3.104, 9.648], [1.834, 6.075, 20.038], [7.082, 9.168, 23.475], [6.191, 8.386, 17.289], [8.832, 6.584, 22.376], [5.33, 1.332, 22.373], [3.744, 5.254, 19.634], [5.33, 6.582, 22.377], [0.139, 8.558, 16.95], [7.223, 5.308, 19.682], [8.902, 6.494, 20.123], [6.261, 0.172, 14.395], [5.414, 6.285, 20.315], [1.829, 10.463, 23.844], [9.407, 2.347, 16.457], [0.085, 5.175, 21.896], [2.646, 7.668, 15.969], [0.081, 9.171, 23.475], [1.83, 6.582, 22.38], [0.078, 10.425, 21.891], [1.82, 0.674, 20.207], [3.074, 5.897, 17.675], [3.579, 10.42, 21.889], [0.081, 3.919, 23.477], [7.082, 2.445, 22.085], [1.828, 2.769, 23.901], [3.572, 3.406, 19.45], [9.162, 7.859, 18.284], [7.338, 6.76, 18.011], [5.709, 9.338, 18.932], [8.832, 8.02, 23.902], [10.243, 0.705, 18.163], [5.33, 10.461, 23.846], [7.073, 0.112, 19.768], [0.082, 7.701, 22.085], [6.096, 9.608, 12.907], [8.898, 1.172, 20.288], [8.829, 10.461, 23.85], [3.588, 10.442, 19.556], [8.832, 1.333, 22.375], [3.581, 9.168, 23.474], [0.006, 10.255, 19.854], [1.831, 8.022, 23.904], [5.269, 1.096, 20.227], [5.221, 6.681, 16.369], [7.083, 10.418, 21.89], [3.58, 7.695, 22.088], [3.026, 8.807, 18.572], [10.414, 6.158, 17.937], [7.754, 1.314, 12.085], [6.578, 5.015, 16.587], [0.08, 2.453, 22.082], [9.04, 2.437, 18.52], [7.157, 1.507, 18.325], [7.082, 7.695, 22.086], [8.828, 5.211, 23.847], [1.65, 7.548, 17.962], [8.714, 3.912, 20.086], [0.874, 10.211, 14.637], [5.331, 2.769, 23.9], [3.577, 5.168, 21.894], [10.464, 5.08, 19.75], [5.656, 4.644, 18.504], [7.078, 5.169, 21.891], [3.58, 2.446, 22.086], [5.329, 5.21, 23.849], [3.579, 3.917, 23.477], [8.832, 2.77, 23.903], [1.828, 1.334, 22.372], [0.232, 4.888, 14.344], [5.331, 8.02, 23.9], [7.081, 3.917, 23.475], [1.831, 5.212, 23.856], [8.52, 5.305, 13.117], [8.027, 9.079, 16.946], [6.074, 7.766, 11.9], [3.957, 3.249, 14.28], [5.421, 3.529, 16.055], [8.045, 5.274, 15.233], [3.362, 5.36, 14.93], [5.517, 9.486, 15.801], [0.455, 8.377, 19.421], [0.244, 3.626, 18.463], [9.906, 4.424, 16.39], [1.869, 6.66, 13.331], [8.567, 9.228, 19.628], [5.082, 2.497, 18.176], [9.727, 0.052, 16.169], [4.634, 1.21, 14.497], [9.556, 2.953, 13.28], [3.105, 10.198, 15.832], [8.049, 4.252, 17.748]]}, "structure_after_r2SCAN": {"cell_angstrom": [10.5, 10.5, 29.0], "elements": "Si O Si Si Si O O O O Si O O Si O O O O O Si O O Si O O Si Si O Si O Si O O O O Si O O Si O Si O O O Si Si O Si Si Si O Si O O O Si O O O O O O O O Si O O O O O Si O O O Hf Hf Hf Hf Hf Hf O Hf O Hf O O O O O Hf Hf O O O O Hf O O O Hf O O O O O Hf O O O O Hf Hf Hf Hf O O O O O O O O Hf O Hf O O O Hf O O O O Hf O O O O Hf O Hf O O Hf O Gd O Gd Gd O O O O O O Gd Sr O Gd Gd O O Sr O", "tags": "1111011000111011111000110010011000100100011110010011110001100100001101111212212111112121222112222111121212112122121122111121122111221122222212221111111111111111111", "positions_angstrom": [[9.087, 1.241, 13.032], [10.285, 0.414, 12.352], [9.732, 7.458, 11.691], [2.171, 7.04, 9.292], [8.864, 7.868, 6.255], [8.37, 7.24, 12.544], [1.372, 5.704, 9.719], [5.533, 2.681, 6.592], [7.373, 4.471, 5.953], [2.384, 2.802, 8.808], [3.971, 0.65, 17.796], [9.479, 4.202, 10.22], [5.752, 4.237, 11.413], [10.433, 10.126, 8.483], [4.09, 9.818, 10.258], [8.581, 1.34, 9.619], [9.402, 7.93, 10.168], [3.35, 1.753, 9.608], [8.021, 7.55, 9.318], [9.747, 3.645, 5.304], [7.304, 3.575, 8.397], [9.928, 2.061, 5.684], [10.4, 5.973, 11.756], [2.159, 8.007, 10.581], [4.35, 5.27, 8.712], [6.373, 3.944, 7.103], [3.964, 7.974, 12.316], [0.784, 9.171, 7.471], [3.167, 4.187, 8.593], [0.791, 3.417, 13.373], [1.278, 3.949, 11.91], [6.188, 0.344, 5.574], [8.029, 0.079, 7.419], [1.421, 7.861, 8.157], [0.604, 4.472, 10.482], [2.064, 2.247, 7.345], [4.922, 0.519, 7.926], [7.35, 1.766, 10.604], [10.311, 8.581, 6.334], [8.949, 4.845, 6.085], [3.718, 6.763, 8.792], [1.879, 2.556, 14.131], [0.284, 8.374, 12.571], [8.513, 4.579, 8.961], [4.56, 0.678, 9.497], [1.906, 10.106, 6.788], [2.13, 1.106, 6.211], [0.864, 9.87, 12.954], [5.07, 1.144, 6.426], [5.334, 5.141, 7.444], [3.202, 9.004, 11.341], [6.419, 5.359, 12.388], [5.928, 1.163, 10.205], [7.798, 5.93, 9.481], [7.746, 10.481, 5.813], [3.649, 1.097, 5.628], [9.071, 6.394, 5.58], [5.123, 5.021, 10.128], [7.093, 3.363, 10.95], [9.815, 1.931, 7.313], [0.899, 1.515, 5.213], [2.29, 10.044, 12.202], [9.45, 4.824, 7.642], [9.256, 0.728, 8.252], [8.181, 7.773, 7.74], [7.981, 8.925, 5.374], [4.702, 3.363, 12.211], [8.483, 0.566, 14.385], [8.751, 1.072, 5.096], [3.874, 6.157, 16.077], [6.771, 8.273, 9.956], [1.053, 3.139, 9.597], [2.171, 5.877, 19.915], [7.45, 8.943, 23.346], [6.47, 8.159, 17.222], [9.2, 6.359, 22.248], [5.698, 1.107, 22.245], [4.098, 5.043, 19.525], [5.698, 6.356, 22.249], [0.436, 8.345, 16.885], [7.561, 5.094, 19.556], [9.234, 6.271, 20.007], [6.43, -0.012, 14.421], [5.778, 6.078, 20.2], [2.197, 10.238, 23.716], [9.677, 2.158, 16.366], [0.453, 4.95, 21.768], [2.913, 7.468, 15.907], [0.449, 8.946, 23.347], [2.198, 6.357, 22.252], [0.446, 10.2, 21.763], [2.18, 0.43, 20.097], [3.385, 5.684, 17.586], [3.947, 10.195, 21.761], [0.449, 3.693, 23.349], [7.45, 2.22, 21.957], [2.196, 2.544, 23.773], [3.892, 3.208, 19.341], [9.473, 7.642, 18.184], [7.641, 6.54, 17.9], [6.029, 9.139, 18.855], [9.2, 7.794, 23.774], [10.6, 0.528, 18.058], [5.698, 10.236, 23.718], [7.424, -0.102, 19.659], [0.45, 7.476, 21.957], [6.347, 9.424, 12.934], [9.251, 0.96, 20.171], [9.197, 10.236, 23.722], [3.957, 10.182, 19.479], [9.2, 1.108, 22.247], [3.949, 8.943, 23.346], [0.362, 10.057, 19.73], [2.199, 7.797, 23.776], [5.629, 0.886, 20.115], [5.499, 6.478, 16.26], [7.451, 10.193, 21.762], [3.948, 7.469, 21.96], [3.35, 8.556, 18.516], [10.729, 5.947, 17.853], [7.781, 1.277, 12.097], [6.838, 4.809, 16.494], [0.448, 2.228, 21.954], [9.373, 2.237, 18.418], [7.522, 1.255, 18.194], [7.45, 7.47, 21.958], [9.196, 4.986, 23.719], [1.954, 7.321, 17.916], [9.053, 3.701, 19.96], [1.024, 10.011, 14.537], [5.699, 2.544, 23.771], [3.945, 4.943, 21.766], [10.804, 4.861, 19.644], [5.952, 4.449, 18.408], [7.446, 4.944, 21.763], [3.948, 2.22, 21.958], [5.697, 4.985, 23.721], [3.947, 3.692, 23.349], [9.2, 2.544, 23.775], [2.196, 1.109, 22.243], [0.389, 4.772, 14.195], [5.699, 7.795, 23.772], [7.449, 3.692, 23.347], [2.199, 4.987, 23.728], [8.575, 5.02, 12.939], [8.287, 8.837, 16.843], [6.155, 7.615, 11.88], [4.08, 3.028, 14.218], [5.661, 3.35, 15.951], [8.24, 5.014, 15.1], [3.591, 5.186, 14.835], [5.722, 9.285, 15.802], [0.753, 8.166, 19.322], [0.564, 3.417, 18.356], [10.18, 4.247, 16.277], [2.049, 6.487, 13.283], [8.903, 9.038, 19.489], [5.4, 2.254, 18.06], [9.934, -0.151, 16.099], [4.782, 0.981, 14.468], [9.724, 2.764, 13.194], [3.267, 9.976, 15.799], [8.312, 4.04, 17.649]]}, "run_times": ["melt and quench of 2 cells with the learned potential PET-MAD, 64 runs (163 atoms): 2,127 to 6,183 s each on 4 vCPUs (AMD EPYC, Intel Xeon).", "r²SCAN relaxation in VASP, 128 runs (163 atoms): 764 to 6,133 s each on 16 vCPUs (AMD EPYC, Intel Xeon).", "HSE06 single point in VASP, 4 runs (163 atoms): 1,410 to 1,821 s each on 16 vCPUs (AMD EPYC, Intel Xeon)."]}